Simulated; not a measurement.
{"property": "binding of a point defect to a dislocation", "host": "InP", "host_structure": "zinc-blende", "dislocation": "Lomer edge dislocation", "burgers_vector": "1/2⟨110⟩, 4.18 Å long", "line": "⟨110⟩", "glide_plane": "{001}", "core": "In core", "form": "5/7 ring (rings as seen along the line)", "defect": "Be in place of In", "series": ["Substitutes for In, and its vacancy, at the Lomer edge dislocation (In core) in InP, by defect", "Be in place of In at the dislocations of InP, by dislocation"], "definition": "The defect's energy in the perfect crystal less that at its best place found at the core, each over the same cell without it, so that a positive value means attraction. The defect is defined by the atoms added and removed, and may take any shape. The main value has the Fermi level at the middle of each method's own gap, and on each side the charge that HSE06 makes stable there, among those found. The cores' own bands keep their filling.", "cell": "A periodic cell of 560 atoms, 16.7 Å long along the line, has two straight dislocations of opposite sign. Each lies 21 Å from the nearest other, and the cell was strained to cancel its mean stress, except along the line. The two cores are chemically unlike, and can carry opposite charges, which shifts each one's electrostatic potential. One dislocation takes the defect.", "method": "Plane-wave PAW DFT in our DFT code, at 0 K, with no vibrations or spin–orbit coupling. Every run has a cutoff of 330 eV (the middle of its fade, and below the program's default for many elements) and Gaussian smearing of 0.01 eV. r²SCAN relaxed the structures, at its own lattice. The values in HSE06 and a dielectric-dependent r²SCAN hybrid (10.3% exact exchange, which is 1/ε∞ in r²SCAN) are single points on those. Each supercell's energy follows our DFT code's search for lower electronic states, magnetic ones included. The reference is a perfect supercell of 576 atoms with the same length along the line. Forces are under 0.02 eV/Å, at the k-point (¼, ¼, ¼). Charged cells have Kumagai and Oba's correction, with r²SCAN's static permittivity (a mean of 12.7), and the two cells are aligned by the potential at the atoms farthest from the cores. A charge counts only where our own test finds its carriers bound to the defect, and not spread through the cell or along a core. A carrier that only a hybrid's own relaxation would trap is missed.", "search": "At the core the learned potential PET-MAD made 54 relaxations, from unlike sites and from random leaps. At each charge of the main search another learned potential relaxed 34 starts. DFT relaxed 23 structures: the lowest of those and some sites picked for their strain or bonding, and at other charges its own lowest and some with a bond opened. The perfect crystal was searched likewise, with 3 in DFT.", "known_errors": "This kind of calculation missed its small check against measurements. In Si, r²SCAN binds neutral O 44% and neutral B 90% more strongly than measured, and neutral Au 53% more weakly, though measurements average over sites. A weaker check of sites, mostly against images of nitride alloys, passed with 9 of 10: in eight cases in GaN, AlN and diamond (four from one experiment) r²SCAN puts the solute on the observed side of the core, as its size alone would, and in GaN it picks the dislocation that gathers more Al, but not the one that gathers more Mg. Binding energies in other hosts, and the charge levels, are unchecked. In 15 repeats, a cell with 1.8 times the atoms changed r²SCAN's binding by 0.025 eV (3%) on average, and by up to 0.08 eV (20%) for a charged dopant in GaAs. In 5, a longer line changed it by 0.016 eV (1%) on average. In 29 random cases, two searches from different seeds, one twice as wide and neither with exchanges of atoms, gave main values within 0.05 eV in 25. For a vacancy and an interstitial in SiC they differed by 0.6 and 0.7 eV (19 and 66%). In 6 cases the energy at some charge differed by over 0.1 eV, so the other charges and the levels are less sure. On 67 bindings in 14 semiconductors, r²SCAN in VASP differed by 0.024 eV (2%) on average, and at most by 0.18 eV (43%), for Cu in InP. That leaves out five in which VASP ended in another spin state, and those in which it gave no value. In 58 tests of r²SCAN, PBEsol and RPBE on small cells, these settings gave forces within 0.5% of those at 600 eV with the default cores.", "doubts": ["A charged defect's binding here includes the electrostatic potential of a charged line, which depends on the distance to the other core, and in a real crystal on its screening.", "Some of these results are doubtful; see the notes after them."], "charge": {"at_the_core": 1, "in_the_perfect_crystal": -1}, "binding_energy_eV": {"r²SCAN": 0.61, "HSE06": 0.89, "dielectric-dependent r²SCAN hybrid": 0.73}, "agreement": "All find attraction. They span 0.28 eV, or 38% of their mean size.", "by_charge": {"+3": {"r²SCAN at the core": "3 P at 2.10–2.12 Å, 0.0 μB, but not stable while the clean core is neutral, so the core itself may hold these carriers", "r²SCAN in the perfect crystal": "not calculated"}, "+2": {"r²SCAN at the core": "3 P at 2.10–2.11 Å, 1.0 μB, but not stable while the clean core is neutral, so the core itself may hold these carriers", "r²SCAN in the perfect crystal": "not calculated"}, "+1": {"r²SCAN at the core": "3 P at 2.10–2.11 Å, 0.0 μB", "r²SCAN in the perfect crystal": "leaves holes in a band"}, "0": {"r²SCAN at the core": "4 P at 2.14–2.20 Å, 1.0 μB", "r²SCAN in the perfect crystal": "leaves holes in a band"}, "−1": {"r²SCAN at the core": "4 P at 2.15–2.21 Å, 0.0 μB", "r²SCAN in the perfect crystal": "4 P at 2.26 Å, 0.0 μB", "binding_eV": {"r²SCAN": 0.11, "HSE06": 0.13}}}, "charge_levels": {"about": "Transitions between the charges that count, in eV above the perfect crystal's valence edge, so with no shallow, hydrogen-like ones. HSE06 has only the charges that r²SCAN makes stable in or near its gap, at the core or in the crystal. The core's are given only within the window in which the clean core stays neutral, as judged by the clean array's bands and by opening a bond to trap two carriers.", "r²SCAN": {"crystal's_gap": 1.03, "in_the_perfect_crystal": "none found", "window": [0.37, 0.61], "at_the_core": "none found", "binding_eV_with_the_Fermi_level_at_the_window's_ends": [0.9, 0.42]}, "HSE06": {"crystal's_gap": 1.36, "in_the_perfect_crystal": "none found", "window": [0.59, 0.91], "at_the_core": "none found", "binding_eV_with_the_Fermi_level_at_the_window's_ends": [1.07, 0.43]}}, "by_place": {"about": "r²SCAN's binding at each unlike place that it relaxed, with the charge −1 there and in the perfect crystal. It leaves out 3 where the defect didn't hold that charge or the other dislocation changed, which may be lower. ", "columns": ["x from the core's middle (Å)", "y", "the clean site's volume (% over the crystal's)", "nearest atoms", "binding (eV)"], "rows": [[0.0, -4.9, -9.2, "4 P at 2.15–2.21 Å", 0.11], [10.5, 7.4, -0.2, "4 P at 2.20–2.29 Å", 0.05, "between the dislocations"], [5.6, -1.8, 0.0, "3 P at 2.14–2.23 Å", -0.25], [0.0, 4.0, 9.9, "4 P at 2.34–2.41 Å", -0.76]]}, "structures_in_r²SCAN": {"about": "Of the main states. Atoms are given in Å from the guest, with z along the line, and at the core y normal to {001}. The crystal's nearest neighbours are 2.56 Å apart. A Löwdin charge depends on its basis, and suits only a comparison of the two places.", "clean_core": {"period_ang": 4.18, "in_8.35_ang_of_line": {"rings_of_3_4_5_or_7_atoms": {"5": 4, "7": 4}, "atoms_without_their_four_usual_neighbours": {"In bonded to 1 In and 3 P": 4}}, "shortest_and_longest_bonds_ang": {"In–P": [2.47, 2.79], "In–In": [2.74, 2.74]}, "least_and_greatest_bond_angle_deg": [99, 133]}, "at_the_core": {"ang_from_the_core's_middle": 3.1, "side": "the extra half-plane's (compressed)", "clean_site's_Voronoi_volume_percent_over_the_crystal's": 5.7, "clean_site's_neighbours": {"In": 1, "P": 3}, "electron's_potential_energy_at_the_clean_site_over_the_far_atoms'_eV": 0.84, "nearest_atoms": "3 P at 2.10–2.11 Å", "ang_off_its_site": 0.74, "host_atoms_that_moved_over_0.3_bonds": 0, "Lowdin_charge_e": 1.36, "moment_added_to_the_cell_muB": 0.0, "charge_correction_eV": 0.06, "atoms": ["Be 0.00 0.00 0.00", "P -0.84 1.93 0.00", "P 0.14 -0.95 1.88", "P 0.14 -0.95 -1.88", "In -3.22 0.68 0.01", "In -1.86 -2.46 -2.07", "In -1.86 -2.46 2.07", "In 1.97 -2.64 -2.02", "In 1.97 -2.64 2.03", "In 3.96 -0.01 0.01", "In -0.46 3.44 -2.06", "In -0.46 3.44 2.06", "In 0.63 0.29 4.10", "In 0.64 0.29 -4.10", "P -3.71 -0.76 -2.08", "P -3.70 -0.76 2.09", "P -2.03 -3.90 0.00", "P 2.05 -4.09 0.01"]}, "in_the_perfect_crystal": {"nearest_atoms": "4 P at 2.26 Å", "ang_off_its_site": 0.0, "host_atoms_that_moved_over_0.3_bonds": 0, "Lowdin_charge_e": 1.37, "moment_added_to_the_cell_muB": 0.0, "charge_correction_eV": 0.05, "atoms": ["Be 0.00 0.00 0.00", "P -2.13 -0.75 0.00", "P 0.00 2.26 0.00", "P 1.07 -0.75 -1.85", "P 1.06 -0.75 1.85", "In -3.52 -0.01 -2.01", "In -1.16 3.33 -2.01", "In -3.52 -0.02 2.02", "In -1.16 3.33 2.02", "In -2.36 -3.30 0.00", "In 1.18 -3.30 -2.05", "In 2.33 3.33 0.00", "In 1.18 -3.30 2.05", "In 3.51 -0.01 -2.05", "In 3.51 -0.01 2.05", "In 0.03 -0.02 -4.07", "In 0.03 -0.02 4.07"]}}, "notes_on_the_results": {"doubts": ["So whatever happens over about 5 Å from a core may owe more to the cell than to a lone dislocation."]}, "run_times": ["r²SCAN relaxation of the host alone in the dipole's cell, with a search for lower electronic states, in our DFT code (560 atoms): 52 s on one H200.", "a search of a defect's sites and shapes, with the learned potential PET-MAD, 2 runs (560 to 576 atoms): 134 to 308 s each on 16 vCPUs (AMD EPYC, Intel Xeon).", "r²SCAN relaxation of the defect in the dipole's cell, with a search for lower electronic states, in our DFT code, 23 runs (560 atoms): 49 to 166 s each on one H100.", "relaxations with a learned potential, and not DFT, 8 runs (560 to 576 atoms): 3 to 8 s each on one shared H100.", "r²SCAN relaxation of the host after the guest has left, in the dipole's cell, with a search for lower electronic states, in our DFT code (560 atoms): 63 s on one H100.", "HSE06 single point of the defect in the dipole's cell, with a search for lower electronic states, in our DFT code, 4 runs (560 atoms): 118 to 122 s each on one H100.", "HSE06 single point of the host alone in the dipole's cell, with a search for lower electronic states, in our DFT code (560 atoms): 99 s on one H200.", "r²SCAN relaxation of carriers that the clean core traps, in the dipole's cell, with a search for lower electronic states, in our DFT code (560 atoms): 52 s on one H200.", "HSE06 single point of carriers that the clean core traps, in the dipole's cell, with a search for lower electronic states, in our DFT code (560 atoms): 107 s on one H100.", "r²SCAN relaxation of carriers that the clean core traps, in the dipole's cell, with a search for lower electronic states, in our DFT code (560 atoms): 63 s on one H100.", "dielectric-dependent r²SCAN hybrid single point of the defect in the dipole's cell, with a search for lower electronic states, in our DFT code (560 atoms): 146 s on one H100.", "dielectric-dependent r²SCAN hybrid single point of the host alone in the dipole's cell, with a search for lower electronic states, in our DFT code (560 atoms): 132 s on one H200.", "r²SCAN relaxation of the host alone in the perfect supercell, with a search for lower electronic states, in our DFT code (576 atoms): 46 s on one H100.", "r²SCAN relaxation of the defect in the perfect supercell, with a search for lower electronic states, in our DFT code, 3 runs (576 atoms): 55 to 106 s each on one H200.", "HSE06 single point of the defect in the perfect supercell, with a search for lower electronic states, in our DFT code (576 atoms): 114 s on one H200.", "HSE06 single point of the host alone in the perfect supercell, with a search for lower electronic states, in our DFT code (576 atoms): 111 s on one H200.", "dielectric-dependent r²SCAN hybrid single point of the defect in the perfect supercell, with a search for lower electronic states, in our DFT code (576 atoms): 148 s on one H200.", "dielectric-dependent r²SCAN hybrid single point of the host alone in the perfect supercell, with a search for lower electronic states, in our DFT code (576 atoms): 148 s on one H200."]}